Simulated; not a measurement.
{"material": "MgHg", "space_group": "Pm-3m (221)", "method": "Plane-wave PAW DFT in our DFT code, on a perfect, fully ordered crystal, which may really be disordered, or stable only at another pressure or temperature. The main method, r²SCAN, relaxed it at 0 K within its space group, and searched its primitive cell for a lower electronic or magnetic state. Its Fermi surface is in r²SCAN, PBEsol, LAK (the meta-GGA of Lebeda, Aschebrock and Kümmel), HSE06 and r²SCAN with spin–orbit coupling, all from that structure and any moments, with no further search. Spin–orbit coupling is left out unless it's named. The interpolated bands were cut into sheets at a row of energies, for a thermal mean at 295 K, and Chambers's formula was summed over the electrons' semiclassical orbits on them, without magnetic breakdown. Except in any section on phonons, the scattering isn't calculated. Every state is assumed to have either the same mean free path λ or the same relaxation time, whose size then cancels from the weak-field Hall coefficient.", "definitions": "The Hall tensor R is that of E = (R B) × J, and is negative for electrons. Its mean is a third of its trace. The Hall density is 1/|eR|, from that mean, and counts the carriers only for a single round pocket. ρλ is the resistivity times an equal path, and its mean is that of the mean conductivity. The Hall mobility is the size of the mean R over the mean resistivity, so in an anisotropic metal it mixes directions. It's left out where the anisotropy is extreme, or puts it above the mobility for every choice of axes. The ballistic conductance is per area of the named plane. x lies along a, y in the plane of a and b, and z at right angles to both.", "tests": "Our tests, as shares of a Hall tensor's largest component (or of 0.5e-10 m³/C, if that is more), for assumed scattering: in the main method, finer meshes and sheets moved about 4,000 metals' tensors at 0 K by a median 0.3%, about one in 100 by over 10%, and the worst by 56%. Our own sum over the triangles stands in for the orbits where the usual sheets failed, where ρλ differs over tenfold between directions, or where the tensors at 0 and 295 K lie very far apart. In PBEsol, VASP with BoltzTraP2 repeated 131 cells of up to 8 atoms within a median 2.5% for equal paths and 5% for equal times, though a tenth were over about 20% off, and the worst 73%. The finer settings moved the mean transverse magnetoresistance at 100 T nm by a median 0.3% of itself and up to 20%, where it's over 0.001%. HSE06's k-mesh is twice as coarse as the others', and neither it nor the phonons' meshes were tested.", "lab_check": "Our Hall coefficients missed their lab check, which was fixed beforehand for equal paths. In 15 nonmagnetic compounds at room temperature, two of them silicides and none an aluminide, the main method's differed from the measured ones by a median 59%, with one sign wrong, and 5 of 14 elements' signs were wrong too. For equal times the compounds' differed by 57%, with no sign wrong. With the phonons' own scattering they differed by 39%, with no sign wrong, in the 14 that gave a value. Most of the measurements are of films or were read off figures, and three doubtful ones were left out. Other studies of three of our worst misses, which we looked for only afterwards, differ from those used by up to tenfold and lie nearer to ours, so these figures may overstate our errors up to twofold.", "series": ["The Hg–Mg system: Hall coefficients", "Crystals in Pm-3m with 1 Hg and 1 X in the primitive cell: Hall coefficients", "Crystals in Pm-3m with 1 Mg and 1 X in the primitive cell: Hall coefficients"], "doubts": ["Some of these results are doubtful; see the notes after them."], "with_the_phonons'_scattering": {"method": "The linearised Boltzmann equation was solved at 295 K, at each functional's own 0 K lattice and without spin–orbit coupling, with harmonic phonons and their couplings from density-functional perturbation theory. It leaves out thermal expansion, anharmonicity, defects and all other scattering. The mean free path is ρλ over the resistivity, averaged over three axes.", "doubts": ["Some of these results are doubtful; see the notes after them."], "by_method": {"r²SCAN": {"Hall_coefficient_1e-10_m3_C": 0.13, "resistivity_uohm_cm": 6.74, "mean_free_path_nm": 12.0, "Hall_mobility_cm2_V_s": 1.9, "cell_lengths_A": [3.45, 3.45, 3.45]}, "PBEsol": {"Hall_coefficient_1e-10_m3_C": 0.056, "resistivity_uohm_cm": 6.05, "mean_free_path_nm": 12.9, "Hall_mobility_cm2_V_s": 0.92, "cell_lengths_A": [3.437, 3.437, 3.437]}, "RPBE": {"Hall_coefficient_1e-10_m3_C": -0.095, "resistivity_uohm_cm": 6.8, "mean_free_path_nm": 11.4, "Hall_mobility_cm2_V_s": 1.4, "cell_lengths_A": [3.552, 3.552, 3.552]}}, "the_resistivity's_lab_check": "This method missed its lab check. At room temperature the main method differed from the measured phonon-limited resistivities of 10 compounds by a factor of 1.6 on average (7 too low). Studies of one compound can differ by 70%. It differed from 16 less certain values, most of which include defects' resistance, by a factor of 1.9 on average (15 too low).", "notes_on_the_results": {"doubts": ["In PBEsol and RPBE the program puts the Hall tensor's numerical error at over 5%.", "In RPBE the resistivity hadn't converged with the scattering's mesh.", "With the phonons' scattering, the methods disagree on the mean Hall coefficient's sign.", "In r²SCAN, PBEsol and RPBE the program warned that its phonons hadn't converged with their meshes."]}}, "Hall_coefficient_at_295_K_for_assumed_scattering_1e-10_m3_C": {"r²SCAN": {"equal_mean_free_paths": -0.219, "equal_relaxation_times": 0.018}, "PBEsol": {"equal_mean_free_paths": -0.27, "equal_relaxation_times": -0.046}, "LAK": {"equal_mean_free_paths": -0.249, "equal_relaxation_times": -0.014}, "HSE06": {"equal_mean_free_paths": -0.217, "equal_relaxation_times": 0.027}, "r²SCAN with spin–orbit coupling": {"equal_mean_free_paths": 0.136, "equal_relaxation_times": 0.068}}, "its_mean_for_equal_paths": {"sign": "The methods disagree on its sign.", "range_across_methods_1e-10_m3_C": 0.406, "as_percent_of_their_mean_size": 190.0}, "by_band_in_r²SCAN_for_equal_paths": {"about": "The bands near the Fermi level, upwards in energy, but for those with next to no part. Two that a screw axis sticks together on a face of the zone count as one.", "bands": [{"percent_of_the_conductivity": 49.5, "part_of_the_mean_Hall_coefficient_1e-10_m3_C": 1.1}, {"percent_of_the_conductivity": 50.5, "part_of_the_mean_Hall_coefficient_1e-10_m3_C": -1.32}]}, "magnetoresistance": {"about": "The rise of the resistivity in a field, in % and to no finer than 0.001, for equal paths. It depends only on the field times the path. A mean is over fields and currents along x, y and z. These values have no lab check.", "transverse_mean": {"r²SCAN": {"100 T nm": 1.5, "1000 T nm": 34.0}, "PBEsol": {"100 T nm": 1.7, "1000 T nm": 35.0}, "LAK": {"100 T nm": 1.5, "1000 T nm": 34.0}, "HSE06": {"100 T nm": 1.5, "1000 T nm": 35.0}, "r²SCAN with spin–orbit coupling": {"100 T nm": 1.3, "1000 T nm": 37.0}}, "longitudinal_mean": {"r²SCAN": {"100 T nm": 0.81, "1000 T nm": 20.0}, "PBEsol": {"100 T nm": 0.97, "1000 T nm": 21.0}, "LAK": {"100 T nm": 0.86, "1000 T nm": 21.0}, "HSE06": {"100 T nm": 0.83, "1000 T nm": 21.0}, "r²SCAN with spin–orbit coupling": {"100 T nm": 0.56, "1000 T nm": 18.0}}}, "Fermi_surface": {"r²SCAN": {"rho_lambda_1e-16_ohm_m2": 8.08, "mean_speed_1e5_m_s": 15.8, "ballistic_conductance_1e15_S_m2": {"(001)": 0.875, "(110)": 0.938, "(111)": 0.981}}, "PBEsol": {"rho_lambda_1e-16_ohm_m2": 7.79, "mean_speed_1e5_m_s": 15.3, "ballistic_conductance_1e15_S_m2": {"(001)": 0.917, "(110)": 0.974, "(111)": 1.01}}, "LAK": {"rho_lambda_1e-16_ohm_m2": 8.0, "mean_speed_1e5_m_s": 16.2, "ballistic_conductance_1e15_S_m2": {"(001)": 0.89, "(110)": 0.947, "(111)": 0.988}}, "HSE06": {"rho_lambda_1e-16_ohm_m2": 8.08, "mean_speed_1e5_m_s": 17.0, "ballistic_conductance_1e15_S_m2": {"(001)": 0.878, "(110)": 0.939, "(111)": 0.98}}, "r²SCAN with spin–orbit coupling": {"rho_lambda_1e-16_ohm_m2": 8.84, "mean_speed_1e5_m_s": 14.6, "ballistic_conductance_1e15_S_m2": {"(001)": 0.789, "(110)": 0.86, "(111)": 0.9}}}, "at_0_K": {"Hall_coefficient_1e-10_m3_C": {"r²SCAN": {"equal_mean_free_paths": -0.219, "equal_relaxation_times": 0.019}}, "largest_change_of_a_component_with_finer_meshes_and_sheets_in_r²SCAN": {"equal_mean_free_paths": {"1e-10_m3_C": 0.0, "percent_of_the_largest_component": 0.0}, "equal_relaxation_times": {"1e-10_m3_C": 0.0, "percent_of_the_largest_component": 0.7}}}, "copper_calculated_likewise": {"Hall_coefficient_at_295_K_1e-10_m3_C": {"with_the_phonons'_scattering": {"r²SCAN": -0.399, "PBEsol": -0.389, "RPBE": -0.477}, "equal_mean_free_paths": {"r²SCAN": -0.357, "PBEsol": -0.358, "LAK": -0.35, "HSE06": -0.375}, "equal_relaxation_times": {"r²SCAN": -0.452, "PBEsol": -0.453, "LAK": -0.444, "HSE06": -0.472}}, "transverse_magnetoresistance_at_100_T_nm_percent": {"r²SCAN": 0.027, "PBEsol": 0.027, "LAK": 0.027, "HSE06": 0.028}}, "structure_in_r²SCAN": {"conventional_cell": {"lengths_A": [3.4502, 3.4502, 3.4502], "angles_deg": [90.0, 90.0, 90.0]}, "primitive_vectors_A": [[3.4502, 0.0, 0.0], [0.0, 3.4502, 0.0], [0.0, 0.0, 3.4502]], "fractional_sites": [["Mg", 0.0, 0.0, 0.0], ["Hg", 0.5, 0.5, 0.5]]}, "notes_on_the_results": {"doubts": ["The mean Hall coefficient's sign depends on the scattering: r²SCAN's for equal paths is the opposite of that for the phonons' own scattering in r²SCAN and PBEsol, and so may be wrong.", "In r²SCAN its bands' parts of the mean Hall coefficient for equal paths nearly cancel, so unequal scattering could change even its sign."]}, "run_times": ["r²SCAN relaxation of the crystal, with a search for lower electronic states, in our DFT code (2 atoms): 15 s on 32 vCPUs (AMD EPYC).", "r²SCAN Fermi sheets at 295 K, with their orbits in a magnetic field, in our DFT code (2 atoms): 116 s on 16 vCPUs (Intel Xeon).", "r²SCAN Fermi sheets at 0 K, with their orbits in a magnetic field, in our DFT code, 2 runs (2 atoms): 18 to 26 s each on 16 vCPUs (Intel Xeon).", "PBEsol Fermi sheets at 295 K, with their orbits in a magnetic field, in our DFT code (2 atoms): 64 s on 16 vCPUs (AMD EPYC).", "LAK Fermi sheets at 295 K, with their orbits in a magnetic field, in our DFT code (2 atoms): 162 s on 16 vCPUs (Intel Xeon).", "HSE06 Fermi sheets at 295 K, with their orbits in a magnetic field, in our DFT code (2 atoms): 136 s on 16 vCPUs (Intel Xeon).", "r²SCAN with spin–orbit coupling Fermi sheets at 295 K, with their orbits in a magnetic field, in our DFT code (2 atoms): 77 s on 16 vCPUs (Intel Xeon).", "r²SCAN phonons and their Hall coefficient, in our DFT code (2 atoms): 356 s on 32 vCPUs (Intel Xeon).", "PBEsol relaxation of the crystal, with a search for lower electronic states, in our DFT code (2 atoms): 15 s on 32 vCPUs (AMD EPYC).", "PBEsol phonons and their Hall coefficient, in our DFT code (2 atoms): 120 s on 32 vCPUs (AMD EPYC).", "RPBE relaxation of the crystal, with a search for lower electronic states, in our DFT code (2 atoms): 16 s on 32 vCPUs (AMD EPYC).", "RPBE phonons and their Hall coefficient, in our DFT code (2 atoms): 244 s on 32 vCPUs (AMD EPYC 9755)."]}